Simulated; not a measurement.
{"formula": "Sr2MgAg2", "space_group": "C2/m", "property": "plasma frequency and Fermi velocity", "method": {"name": "r²SCAN", "program": "The DFT code and BoltzTraP2 26.3.1", "known_error": "In our tests on 28 metals, its plasma frequencies missed the measured ones by 13% in the median and were mostly too high, most of all in the magnets Fe and FeSn, at 1.7 and 2.6 times the measured."}, "notes": ["BoltzTraP2 interpolated the bands from 5096 irreducible k-points. The sums over the Fermi surface are at 300 K, without spin–orbit coupling. The plasma frequency is Drude's, unscreened. All electrons are taken to have one mean free path λ, which isn't calculated. Correlations that make electrons heavier are left out."], "values": {"plasma_frequency_eV": 3.48, "rms_fermi_velocity_1e5_m_per_s": 5.07, "resistivity_times_mean_free_path_1e-16_ohm_m2": 22.4, "lowest_plasma_frequency_eV": 3.25, "highest_plasma_frequency_eV": 3.71, "resistivity_times_mean_free_path_along_best_axis_1e-16_ohm_m2": 20.3, "resistivity_times_mean_free_path_along_worst_axis_1e-16_ohm_m2": 25.0}, "structure": {"cell": {"a": 12.765, "b": 4.606, "c": 11.632, "beta": 119.09}, "sites": [["Sr", "4i", 0.0085, 0, 0.1764], ["Sr", "4i", 0.1841, 0, 0.6109], ["Mg", "4i", 0.2752, 0, 0.1194], ["Ag", "4i", 0.3708, 0, 0.9404], ["Ag", "4i", 0.4956, 0, 0.6197]], "relaxed_in": "r²SCAN", "starting_structure": "a calculated one from the Alexandria database"}, "ground_state": {"method": "r²SCAN", "program": "dft", "energy_above_hull_meV_per_atom": 14, "magnetic_order": "none"}, "notes_on_the_results": {"notes": ["The plasma frequency is 3.71 eV along b, 3.47 at 4° from [101] and 3.25 at 2° from [10−1], with a root mean square of 3.48. On their own k-mesh, these sums have 0.54 states per eV and atom at the Fermi level.", "The resistivity times λ is 20.3 × 10⁻¹⁶ Ω m² along b, 22.3 at 6° from the normal to the bc plane and 25.0 at 6° from c, with a harmonic mean of 22.4."]}, "run_times": {"this_property": ["r²SCAN single point with band energies, 14 runs (10 atoms, 160 k-points): from 14 s (bands at 80 k-points) to 37 s (bands at 1,019 k-points) on 16 vCPUs (AMD EPYC), summing to 6.0 min.", "BoltzTraP2, band interpolation and Boltzmann transport, 4 runs (10 atoms, 7 bands): from 5 s (221 irreducible k-points) to 16 s (1,589 irreducible k-points) on 4 vCPUs (AMD EPYC), summing to 34 s.", "BoltzTraP2, band interpolation and Boltzmann transport (10 atoms, 7 bands, 5,096 irreducible k-points): 2.2 min on 32 vCPUs (AMD EPYC).", "Together these used 2.8 vCPU-hours."]}}